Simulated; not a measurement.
{"formula": "CoSi3P3", "space_group": "P2_1", "property": "Raman spectrum", "method": {"name": "harmonic modes at Γ, from force constants, Born charges and Raman tensors by perturbation theory in r²SCAN, with Placzek's formula for a powder's areas at 532 nm and 300 K, off resonance", "program": "The DFT code, with our own scripts for the modes, their symmetries and their areas", "known_error": "In our tests on 40 insulators, half of 110 measured Raman lines were met within 1.4%, and nine in ten within 7%; the line of largest area was the one that is measured strongest in 8 of 10 crystals (whose spectra we took from memory), and no efficiency was set against a measured one."}, "notes": ["Strongest means of largest area. Widths aren't calculated, and a narrow line may stand taller.", "Only a few kinds of bond are examined in naming a mode's motion, so it may also stretch others.", "Polar modes are given at their transverse frequencies, with only the Raman area that is scattered within about 15 cm⁻¹ of those. Their longitudinal and oblique waves scatter at other frequencies, and are left out of the lines, the total and the shares.", "Stability away from Γ wasn't calculated.", "The remaining notes are on the crystal's structure and ground state.", "The gap in r²SCAN is typically 20 to 30% too narrow, by our tests."], "caution": "Some of these results are doubtful; see the notes after them.", "structure": {"cell": {"a": 5.903, "b": 5.712, "c": 12.747, "beta": 90.1}, "sites": [["Co", "2a", 0.0078, 0, 0.3784], ["Co", "2a", 0.4811, 0.0689, 0.8852], ["Si", "2a", 0.0634, 0.5364, 0.9276], ["Si", "2a", 0.0792, 0.369, 0.4542], ["Si", "2a", 0.1734, 0.5051, 0.1805], ["Si", "2a", 0.3613, 0.9503, 0.4272], ["Si", "2a", 0.3723, 0.9707, 0.7227], ["Si", "2a", 0.473, 0.9375, 0.1717], ["P", "2a", 0.0252, 0.1264, 0.6739], ["P", "2a", 0.124, 0.1423, 0.9264], ["P", "2a", 0.1315, 0.1107, 0.2196], ["P", "2a", 0.3463, 0.5778, 0.6797], ["P", "2a", 0.4134, 0.6973, 0.9506], ["P", "2a", 0.4391, 0.5527, 0.4277]], "relaxed_in": "r²SCAN", "starting_structure": "a calculated one from the Materials Project"}, "values": {"lines_allowed_by_symmetry": 81, "strongest_line_cm-1": 339, "strongest_line_percent_of_area": 7, "strongest_line_efficiency_1e-9_per_cm_per_sr": 1100, "total_efficiency_1e-9_per_cm_per_sr": 16000, "lines": [{"frequency_cm-1": 118, "symmetry": "A", "area_percent_of_strongest": 29, "kinetic_energy_and_motion": "P 43%, Si 41%, Co 16%"}, {"frequency_cm-1": 122, "symmetry": "B", "area_percent_of_strongest": 4, "kinetic_energy_and_motion": "P 39%, Si 37%, Co 23%"}, {"frequency_cm-1": 131, "symmetry": "A", "area_percent_of_strongest": 29, "kinetic_energy_and_motion": "P 38%, Si 38%, Co 24%"}, {"frequency_cm-1": 133, "symmetry": "B", "area_percent_of_strongest": 2, "kinetic_energy_and_motion": "Si 37%, P 36%, Co 27%"}, {"frequency_cm-1": 158, "symmetry": "A", "area_percent_of_strongest": 13, "kinetic_energy_and_motion": "P 42%, Si 39%, Co 19%"}, {"frequency_cm-1": 159, "symmetry": "A", "area_percent_of_strongest": 37, "kinetic_energy_and_motion": "P 41%, Si 38%, Co 21%"}, {"frequency_cm-1": 162, "symmetry": "B", "area_percent_of_strongest": "<1", "kinetic_energy_and_motion": "P 46%, Si 43%"}, {"frequency_cm-1": 187, "symmetry": "A", "area_percent_of_strongest": 19, "kinetic_energy_and_motion": "P 40%, Si 33%, Co 26%"}, {"frequency_cm-1": 190, "symmetry": "A", "area_percent_of_strongest": 6, "kinetic_energy_and_motion": "Si 38%, P 35%, Co 27%"}, {"frequency_cm-1": 192, "symmetry": "B", "area_percent_of_strongest": "<1", "kinetic_energy_and_motion": "Si 40%, P 38%, Co 22%"}, {"frequency_cm-1": 198, "symmetry": "B", "area_percent_of_strongest": 2, "kinetic_energy_and_motion": "P 42%, Si 39%, Co 19%"}, {"frequency_cm-1": 203, "symmetry": "B", "area_percent_of_strongest": 2, "kinetic_energy_and_motion": "Si 38%, P 36%, Co 27%"}, {"frequency_cm-1": 204, "symmetry": "A", "area_percent_of_strongest": 21, "kinetic_energy_and_motion": "Si 47%, P 40%"}, {"frequency_cm-1": 208, "symmetry": "A", "area_percent_of_strongest": 89, "kinetic_energy_and_motion": "Si 47%, P 43%"}, {"frequency_cm-1": 211, "symmetry": "A", "area_percent_of_strongest": 19, "kinetic_energy_and_motion": "Si 39%, P 34%, Co 27%"}, {"frequency_cm-1": 216, "symmetry": "B", "area_percent_of_strongest": 4, "kinetic_energy_and_motion": "Si 47%, P 39%"}, {"frequency_cm-1": 229, "symmetry": "B", "area_percent_of_strongest": "<1", "kinetic_energy_and_motion": "Si 46%, P 42%"}, {"frequency_cm-1": 233, "symmetry": "A", "area_percent_of_strongest": 7, "kinetic_energy_and_motion": "Si 48%, P 45%"}, {"frequency_cm-1": 234, "symmetry": "B", "area_percent_of_strongest": 1, "kinetic_energy_and_motion": "Si 46%, P 37%, Co 17%"}, {"frequency_cm-1": 239, "symmetry": "A", "area_percent_of_strongest": 28, "kinetic_energy_and_motion": "Si 44%, P 41%"}, {"frequency_cm-1": 239, "symmetry": "B", "area_percent_of_strongest": "<1", "kinetic_energy_and_motion": "Si 40%, P 38%, Co 22%"}, {"frequency_cm-1": 245, "symmetry": "A", "area_percent_of_strongest": 20, "kinetic_energy_and_motion": "Si 47%, P 37%, Co 16%"}, {"frequency_cm-1": 246, "symmetry": "B", "area_percent_of_strongest": 5, "kinetic_energy_and_motion": "Si 47%, P 39%"}, {"frequency_cm-1": 247, "symmetry": "A", "area_percent_of_strongest": 26, "kinetic_energy_and_motion": "Si 48%, P 40%"}, {"frequency_cm-1": 253, "symmetry": "A", "area_percent_of_strongest": 57, "kinetic_energy_and_motion": "Si 45%, P 42%"}, {"frequency_cm-1": 261, "symmetry": "B", "area_percent_of_strongest": 5, "kinetic_energy_and_motion": "Si 51%, P 40%"}, {"frequency_cm-1": 272, "symmetry": "B", "area_percent_of_strongest": 3, "kinetic_energy_and_motion": "Si 42%, P 36%, Co 21%"}, {"frequency_cm-1": 273, "symmetry": "A", "area_percent_of_strongest": 40, "kinetic_energy_and_motion": "Si 46%, P 44%"}, {"frequency_cm-1": 273, "symmetry": "B", "area_percent_of_strongest": 2, "kinetic_energy_and_motion": "P 34%, Si 34%, Co 31%"}, {"frequency_cm-1": 278, "symmetry": "A", "area_percent_of_strongest": 31, "kinetic_energy_and_motion": "P 38%, Si 38%, Co 25%"}, {"frequency_cm-1": 281, "symmetry": "B", "area_percent_of_strongest": 3, "kinetic_energy_and_motion": "Si 50%, P 47%"}, {"frequency_cm-1": 286, "symmetry": "A", "area_percent_of_strongest": 27, "kinetic_energy_and_motion": "Co 51%, Si 28%, P 21%"}, {"frequency_cm-1": 299, "symmetry": "B", "area_percent_of_strongest": 2, "kinetic_energy_and_motion": "Si 40%, Co 33%, P 27%"}, {"frequency_cm-1": 300, "symmetry": "A", "area_percent_of_strongest": 33, "kinetic_energy_and_motion": "Si 41%, P 32%, Co 27%"}, {"frequency_cm-1": 305, "symmetry": "B", "area_percent_of_strongest": 3, "kinetic_energy_and_motion": "Co 42%, Si 30%, P 27%"}, {"frequency_cm-1": 309, "symmetry": "A", "area_percent_of_strongest": 7, "kinetic_energy_and_motion": "P 39%, Si 35%, Co 26%"}, {"frequency_cm-1": 315, "symmetry": "A", "area_percent_of_strongest": 20, "kinetic_energy_and_motion": "P 44%, Si 37%, Co 19%"}, {"frequency_cm-1": 325, "symmetry": "B", "area_percent_of_strongest": 2, "kinetic_energy_and_motion": "P 43%, Co 32%, Si 25%"}, {"frequency_cm-1": 329, "symmetry": "A", "area_percent_of_strongest": 5, "kinetic_energy_and_motion": "P 40%, Si 32%, Co 28%"}, {"frequency_cm-1": 337, "symmetry": "B", "area_percent_of_strongest": "<1", "kinetic_energy_and_motion": "P 44%, Si 41%"}, {"frequency_cm-1": 339, "symmetry": "A", "area_percent_of_strongest": 100, "kinetic_energy_and_motion": "Si 41%, P 32%, Co 27%; stretches Co–Si and Co–P"}, {"frequency_cm-1": 342, "symmetry": "B", "area_percent_of_strongest": 5, "kinetic_energy_and_motion": "Co 37%, P 35%, Si 28%; stretches Co–Si and Co–P"}, {"frequency_cm-1": 348, "symmetry": "A", "area_percent_of_strongest": 57, "kinetic_energy_and_motion": "P 49%, Si 30%, Co 21%"}, {"frequency_cm-1": 348, "symmetry": "B", "area_percent_of_strongest": 18, "kinetic_energy_and_motion": "P 53%, Co 30%, Si 17%; stretches Co–P"}, {"frequency_cm-1": 354, "symmetry": "A", "area_percent_of_strongest": 11, "kinetic_energy_and_motion": "P 58%, Co 26%, Si 16%; stretches Co–P"}, {"frequency_cm-1": 358, "symmetry": "B", "area_percent_of_strongest": 5, "kinetic_energy_and_motion": "P 51%, Co 27%, Si 22%; stretches Co–P"}, {"frequency_cm-1": 362, "symmetry": "B", "area_percent_of_strongest": 3, "kinetic_energy_and_motion": "P 61%, Si 34%"}, {"frequency_cm-1": 371, "symmetry": "A", "area_percent_of_strongest": 44, "kinetic_energy_and_motion": "P 60%, Si 25%, Co 16%"}, {"frequency_cm-1": 371, "symmetry": "B", "area_percent_of_strongest": 7, "kinetic_energy_and_motion": "Si 45%, P 41%; stretches Co–Si"}, {"frequency_cm-1": 391, "symmetry": "B", "area_percent_of_strongest": 11, "kinetic_energy_and_motion": "P 49%, Si 49%"}, {"frequency_cm-1": 398, "symmetry": "B", "area_percent_of_strongest": 11, "kinetic_energy_and_motion": "Si 51%, P 46%"}, {"frequency_cm-1": 399, "symmetry": "A", "area_percent_of_strongest": 40, "kinetic_energy_and_motion": "P 56%, Si 41%"}, {"frequency_cm-1": 406, "symmetry": "A", "area_percent_of_strongest": 38, "kinetic_energy_and_motion": "P 50%, Si 48%"}, {"frequency_cm-1": 409, "symmetry": "B", "area_percent_of_strongest": 4, "kinetic_energy_and_motion": "P 49%, Si 47%"}, {"frequency_cm-1": 411, "symmetry": "A", "area_percent_of_strongest": 21, "kinetic_energy_and_motion": "Si 45%, P 42%"}, {"frequency_cm-1": 419, "symmetry": "B", "area_percent_of_strongest": 1, "kinetic_energy_and_motion": "P 55%, Si 44%"}, {"frequency_cm-1": 426, "symmetry": "A", "area_percent_of_strongest": 26, "kinetic_energy_and_motion": "P 49%, Si 49%"}, {"frequency_cm-1": 427, "symmetry": "B", "area_percent_of_strongest": 11, "kinetic_energy_and_motion": "P 51%, Si 46%"}, {"frequency_cm-1": 431, "symmetry": "A", "area_percent_of_strongest": 20, "kinetic_energy_and_motion": "Si 51%, P 44%"}, {"frequency_cm-1": 437, "symmetry": "B", "area_percent_of_strongest": 12, "kinetic_energy_and_motion": "P 48%, Si 46%"}, {"frequency_cm-1": 437, "symmetry": "A", "area_percent_of_strongest": 38, "kinetic_energy_and_motion": "P 49%, Si 48%"}, {"frequency_cm-1": 439, "symmetry": "A", "area_percent_of_strongest": 48, "kinetic_energy_and_motion": "Si 50%, P 44%"}, {"frequency_cm-1": 442, "symmetry": "B", "area_percent_of_strongest": 1, "kinetic_energy_and_motion": "Si 54%, P 41%"}, {"frequency_cm-1": 445, "symmetry": "A", "area_percent_of_strongest": 61, "kinetic_energy_and_motion": "Si 52%, P 46%"}, {"frequency_cm-1": 446, "symmetry": "B", "area_percent_of_strongest": 16, "kinetic_energy_and_motion": "Si 48%, P 48%"}, {"frequency_cm-1": 450, "symmetry": "A", "area_percent_of_strongest": 16, "kinetic_energy_and_motion": "Si 50%, P 46%"}, {"frequency_cm-1": 456, "symmetry": "B", "area_percent_of_strongest": 24, "kinetic_energy_and_motion": "Si 50%, P 48%"}, {"frequency_cm-1": 459, "symmetry": "A", "area_percent_of_strongest": 37, "kinetic_energy_and_motion": "Si 53%, P 47%"}, {"frequency_cm-1": 460, "symmetry": "B", "area_percent_of_strongest": 2, "kinetic_energy_and_motion": "Si 56%, P 38%"}, {"frequency_cm-1": 462, "symmetry": "A", "area_percent_of_strongest": 19, "kinetic_energy_and_motion": "P 50%, Si 48%"}, {"frequency_cm-1": 470, "symmetry": "B", "area_percent_of_strongest": 9, "kinetic_energy_and_motion": "P 52%, Si 48%"}, {"frequency_cm-1": 470, "symmetry": "A", "area_percent_of_strongest": 23, "kinetic_energy_and_motion": "Si 57%, P 40%"}, {"frequency_cm-1": 471, "symmetry": "B", "area_percent_of_strongest": 6, "kinetic_energy_and_motion": "Si 56%, P 43%"}, {"frequency_cm-1": 480, "symmetry": "A", "area_percent_of_strongest": 40, "kinetic_energy_and_motion": "Si 50%, P 49%"}, {"frequency_cm-1": 485, "symmetry": "B", "area_percent_of_strongest": 2, "kinetic_energy_and_motion": "Si 53%, P 46%"}, {"frequency_cm-1": 488, "symmetry": "A", "area_percent_of_strongest": 38, "kinetic_energy_and_motion": "Si 53%, P 47%"}, {"frequency_cm-1": 501, "symmetry": "B", "area_percent_of_strongest": 1, "kinetic_energy_and_motion": "Si 51%, P 48%"}, {"frequency_cm-1": 504, "symmetry": "A", "area_percent_of_strongest": 16, "kinetic_energy_and_motion": "Si 55%, P 43%"}, {"frequency_cm-1": 508, "symmetry": "B", "area_percent_of_strongest": 3, "kinetic_energy_and_motion": "Si 56%, P 41%"}, {"frequency_cm-1": 510, "symmetry": "A", "area_percent_of_strongest": 16, "kinetic_energy_and_motion": "Si 54%, P 45%"}, {"frequency_cm-1": 517, "symmetry": "B", "area_percent_of_strongest": 1, "kinetic_energy_and_motion": "Si 53%, P 46%"}], "optical_modes_by_where_symmetry_allows_them": {"Raman and infrared": "41A + 40B"}, "mean_electronic_permittivity": 16.31}, "ground_state": {"method": "r²SCAN", "program": "dft", "energy_above_hull_meV_per_atom": 0, "magnetic_order": "none"}, "notes_on_the_results": {"notes": ["The line at 208 cm⁻¹ is 89% as strong as the strongest, so a small error could make them change places.", "In the vibration at 339 cm⁻¹, with the largest move of an atom taken as 0.1 Å, the first-order changes of length include −0.10 to +0.14 Å for Co–Si (2.19 to 2.36 Å long, and changing most at 2.32), −0.11 to +0.01 Å for Co–P (2.21 to 2.32 Å long, and changing most at 2.24) and −0.04 to +0.04 Å for Si–P (2.24 to 2.39 Å long, and changing most at 2.32).", "For the three strongest lines, the sites with at least 15% of the kinetic energy are: Si2 (21%) and Co1 (18%) in the A line at 339 cm⁻¹; P6 (18%) in the A line at 208 cm⁻¹; Si5 (24%) and P4 (18%) in the A line at 445 cm⁻¹. An element's sites are numbered in the structure's order.", "With a least direct gap of only 1.61 eV in r²SCAN, the Raman strengths are rough, and in our test a gap of 1.2 eV gave ZnO the wrong strongest line. They grow fast as a gap narrows, so any error in the gap shows in them, and a laser of 2.33 eV that is near the real gap, or above it, gives other strengths, by resonance."]}, "run_times": {"this_property": ["r²SCAN DFPT Γ-point phonons, permittivity and Born charges with their ground state (28 atoms, 40 k-points, 168-point k-mesh for the density and further k-points of its own for the field's response): 3.7 min on 16 vCPUs (AMD EPYC).", "r²SCAN DFPT Raman tensors and χ⁽²⁾ with their ground state (28 atoms, 32 k-points, 324-point k-mesh for the density and further k-points of its own for the field's response): 9.1 min on 16 vCPUs (AMD EPYC).", "Together these used 3.4 vCPU-hours."]}}